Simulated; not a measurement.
{"material": "amorphous Hf₅₈Al₂₁Sc₁₃Ta₈ oxide", "family": "amorphous high-κ oxides", "design": {"base": "Hf", "second": "Sc", "second_percent": 13, "third": "Ta", "third_percent": 8, "fourth": "Al", "fourth_percent": 21, "nitrogen": 0}, "nominal_atomic_percent": {"Al": 7.32, "Hf": 20.21, "O": 65.16, "Sc": 4.53, "Ta": 2.79}, "method": "The learned potential PET-MAD-S 1.6 cooled 6 melts of about 100 atoms (starting temperature 4000 to 4500 K) at 87 to 98 K/ps, with its pressure corrected to DFT's, to 45% of their starting temperature, and then to 300 K in a few ps. r²SCAN+rVV10 then relaxed each glass's atoms and volume at 0 K. Springs kept the hot anions from pairing. So fast a quench leaves more disorder than a real glass has, and the composition may really crystallise or unmix. VASP then calculated the cells in r²SCAN+rVV10 at one k-point, without spin. A cell counts as relaxed if no force is over 0.15 eV/Å. A learned potential proposes how the ions follow a strain or a field, and directions in which it slides are pinned. That can leave one cell's modulus a fifth too high. The moduli are Voigt's averages, an upper bound. Neighbours are counted within 1.32 times the cation's usual distance to its three nearest anions, and their means are over the cations. The mean bond length averages each kind of bond's median. The formation energy is from the elements' crystals and molecules, whose runs had their own cutoff and k-meshes, with no correction. The electrons' responses are plain r²SCAN's. The spectrum is of independent electrons on a finer mesh, with the empty bands raised by HSE06's shift. Tauc's line is fitted where α is 30,000 to 200,000 per cm, and no gap is given where it ends well below the cells' lowest transitions. The index is at 633 nm, from ε∞ in a finite field, with that spectrum's dispersion.", "check_against_measurements": {"summary": "Against measurements on dense films and bulk glasses of oxides and oxynitrides, this method's mean error, and its root-mean-square error in a change, were: density 1% low and 5% (45 cases); Young's modulus 18% low and 21% (29 cases); index 1% high and 3% (34 cases); dielectric constant κ 3% low and 37% (76 cases); Tauc gap 13% low and 23% (31 cases, and 1 with no value). Over amorphous materials of all sorts, they were 1% high and 2% for 50 bond lengths, and 1% high and 13% for 53 coordination numbers. No formation energy or thermal conductivity was compared.", "properties": {"density": {"bar": "met", "least_change_taken_as_resolved": "12%"}, "Young's modulus": {"bar": "missed, with an error in a change of 21% (23% among films), against a bar of 11% and 64% for predicting no change", "least_change_taken_as_resolved": "26%"}, "refractive index": {"bar": "missed, with an error in a change of 4.1% among films, against a bar of 3.5% and 19% for predicting no change", "least_change_taken_as_resolved": "7%"}, "dielectric constant κ": {"bar": "missed, with an error in a change of 37% (45% among films), against a bar of 15% and 90% for predicting no change", "least_change_taken_as_resolved": "57%"}, "Tauc gap": {"bar": "missed, with an error in a change of 23%, against a bar of 9% and 39% for predicting no change", "least_change_taken_as_resolved": "26%"}, "mean bond length": {"bar": "missed, with an error in a change of 2.7% among films, against a bar of 2% and 22% for predicting no change", "least_change_taken_as_resolved": "4%"}, "mean coordination number": {"bar": "missed, with an error in a change of 13% (15% among films), against a bar of 10% and 69% for predicting no change", "least_change_taken_as_resolved": "17%"}}}, "density_g_per_cm3": {"mean": 7.743, "standard_error": 0.097, "cells": 6}, "youngs_modulus_gpa": {"mean": 151.839, "standard_error": 4.123, "cells": 6}, "refractive_index": {"mean": 2.051, "standard_error": 0.008, "cells": 4}, "static_dielectric_constant": {"mean": 18.677, "standard_error": 0.476, "cells": 4}, "tauc_gap_ev": {"mean": 5.184, "standard_error": 0.051, "cells": 4}, "mean_coordination": {"mean": 6.005, "standard_error": 0.059, "cells": 6}, "mean_bond_length_angstrom": {"mean": 2.049, "standard_error": 0.004, "cells": 6}, "formation_energy_ev_per_atom": {"mean": -3.579, "standard_error": 0.008, "cells": 6}, "reuss_lower_bound_on_youngs_modulus_gpa": 135.327, "neighbours": {"Al": {"O": {"number": 4.773, "median_distance_angstrom": 1.827}}, "Hf": {"O": {"number": 6.413, "median_distance_angstrom": 2.105}}, "O": {"Al": {"number": 0.537, "median_distance_angstrom": 1.827}, "Hf": {"number": 1.985, "median_distance_angstrom": 2.105}, "Sc": {"number": 0.422, "median_distance_angstrom": 2.109}, "Ta": {"number": 0.266, "median_distance_angstrom": 1.991}}, "Sc": {"O": {"number": 6.111, "median_distance_angstrom": 2.109}}, "Ta": {"O": {"number": 6.118, "median_distance_angstrom": 1.991}}}, "spectrum": {"note": "Near and below the gap it includes the defect states that so fast a quench leaves.", "photon_energy_ev": [4.2, 4.7, 5.2, 5.7, 6.2, 6.7, 7.2, 7.7, 8.2], "epsilon_2": [0.0, 0.0, 0.018, 0.32, 1.037, 2.164, 3.433, 4.408, 4.878]}, "notes_on_the_results": {"remarks": ["HSE06's highest filled and lowest empty levels at Γ, which may be a defect's, lie 5.08, 5.20, 5.05, 5.25 eV apart in the cells. It puts the six levels on each side of the gap 1.13 eV further apart, on average, than r²SCAN does.", "Tauc's line is fitted to the cells' mean r²SCAN spectrum of independent electrons, raised by that much, where α is 30,000 to 200,000 cm⁻¹. α first reaches 10,000 cm⁻¹ at 5.40 eV and 100,000 cm⁻¹ at 6.10 eV.", "The cells' own indices are 2.039, 2.046, 2.045, 2.076, and those cells' mean density is 7.871 g/cm³."]}, "run_times": ["melt and quench on the learned potential PET-MAD-S 1.6 (with VASP's single points, to correct its pressure), 6 runs (98 to 103 atoms): 3,973 to 4,304 s each on 4 vCPUs (Intel Xeon).", "r²SCAN+rVV10 relaxation in VASP, 6 runs (98 to 103 atoms): 418 to 1,370 s each on 16 vCPUs (AMD EPYC).", "r²SCAN response to a field in VASP, 4 runs (98 to 103 atoms): 975 to 2,135 s each on 16 vCPUs (AMD EPYC, Intel Xeon).", "r²SCAN+rVV10 force constants in VASP, 4 runs (98 to 103 atoms): 607 to 1,016 s each on 16 vCPUs (AMD EPYC, Intel Xeon).", "r²SCAN+rVV10 elastic constants in VASP, 6 runs (98 to 103 atoms): 890 to 2,615 s each on 16 vCPUs (AMD EPYC, Intel Xeon).", "HSE06 levels in VASP, 4 runs (98 to 103 atoms): 173 to 333 s each on 16 vCPUs (Intel Xeon).", "r²SCAN optical spectrum in VASP, 4 runs (98 to 103 atoms): 607 to 878 s each on 16 vCPUs (AMD EPYC, Intel Xeon)."]}